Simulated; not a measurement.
{"series": "Guests making the same hops into vacancies of amorphous NbN, in which only the guest changes", "guest": "Rh", "host": "amorphous NbN", "what": "One Rh atom on a site of Nb, hopping into a vacancy of that site's element beside it. A real glass needn't diffuse by vacancies, which can close up, above all when it's warm.", "method": "Plane-wave PAW DFT in our DFT code, in neutral cells at the host's own lattice, with a Gaussian smearing of 0.1 eV and no vibrational terms. r²SCAN relaxed the atoms to about 0.025 eV/Å, and ran climbing-image elastic bands to 0.06, at the one k-point (¼, ¼, ¼) and without the program's default test that a top has only one unstable direction. Its energies are single points with a search for lower electronic states, on a shifted 2×2×2 mesh, with a smooth cutoff centred on 510 eV, and are extrapolated to no smearing. PBEsol and RPBE have the same structures, scaled to the host's volume in that functional, with no relaxation or search of their own, so a very low barrier can come out negative. They start from r²SCAN's state, or for a foreign guest from V to Ni afresh, with a moment on it.", "search": "The learned potential PET-MAD-S 1.6 tried 24 random vacancies, each with up to three of its nearest like atoms. 23 stayed open at both ends of a hop with a barrier, and each took its easiest such hop. r²SCAN ran 12 of them for the host's own atom, and these are among those that it confirmed. So they aren't a fair sample of all its sites, and probably favour that atom over a guest. A guest starts from that atom's band. The potential also relaxed three bowed paths for it, and r²SCAN ran the lowest that went another way, if that was about as low. Other neighbours' hops, and the vacancy's way back round the guest, weren't tried.", "definitions": "The substitution energy is that of exchanging a host atom for the guest, with both elements as reservoirs. It and the binding count from any lower state to which the host relaxed once its atom was put back (host_settled_by_eV). A vacancy's formation energy is against its own element too. The binding is positive where the guest makes the vacancy cheaper to form. The barrier is the path's top over its start. The activation over the host's own atom is the guest's barrier, less that atom's on the same hop and less the binding. An element's reference is its crystal, relaxed in each functional: face-centred cubic Rh; body-centred cubic Nb. A rate is (kT/h) exp(−barrier/kT), with that prefactor assumed, for a guest that is already at the start. It ignores the hop back, and so is no rate of diffusion. Neighbours lie within 0.45 Å of the sum of the two covalent radii. Charges and volumes are Bader's, and are null where the program warned of unstable basins at or beside the guest, and for Be, whose charges proved erratic. Moments are Hirshfeld's, and in a host that is otherwise no magnet a small one on the cell alone may be an artefact. atoms_near lists those within 3.6 Å of the guest, by their x, y and z from it in Å. band is at the one k-point, and gives each image's distance of the guest from its start in Å, and its energy in eV. Of the other bands, an unfinished one was usually stopped as too high, so its top is no saddle, and one to no well ends under 0.05 eV below its top. band's_warnings are the program's own codes. estimated_change_at_a_relaxed_volume_eV comes from the pressures and the bulk modulus, and isn't included in any value.", "lab_check": "This sort of host hasn't been checked. In metallic glasses, changes between guests in the main method's mean activation over the host's own atom missed those in measured activation energies of diffusion by 105% of their size.", "known_errors": "Sites differ, and one guest's barriers in one host scatter by a median 60% of their mean. A missed path leaves a barrier too high. Twice as many bowed paths from another seed moved 48 barriers by a mean of 0.000 eV (0.0% of their mean size). Going from the one k-point to the mesh moved 1309 barriers of voids and vacancies by a mean of 0.05 eV (5% of their mean size), and a 3×3×3 mesh then moved 16 voids' barriers by a mean of 0.02 eV (1% of their mean size). VASP's r²SCAN, on the same structures, differed from 23 barriers by a mean of 0.005 eV (0.5% of their mean size). The test of a top's order left 13 voids' barriers unchanged, 12 of them in metallic glasses. Three more, in trial cells of nitrides, gave no comparison, as the repeat found a lower start. No larger cell was tried.", "the_host": {"cells": "3 periodic cells with no surface, chosen from four or five for a low energy and no strong Bragg peak, though so small a cell can be partly ordered or demixed. Learned potentials quenched them from the melt (NEP89, under 1 GPa, at about 100 K/ps; PET-MAD-S 1.6 at about 200 K/ps), with springs to keep hot anions from pairing. The learned PET-MAD-S 1.6 annealed each briefly and kept whichever of 500 or more local disturbances, swaps of unlike atoms among them, lowered it, and r²SCAN relaxed it to about zero stress. Such a glass can still settle further, and a deposited film can be more porous, less pure or crystalline.", "atoms_in_a_cell": {"N": 56, "Nb": 56}, "in_r²SCAN_without_spin": {"density_g_cm3": 7.47, "one_cell's_rough_bulk_modulus_GPa": 240, "states_at_the_Fermi_level_per_eV_and_atom": 0.36, "mean_Bader_charges_e": {"N": -1.64, "Nb": 1.64}}}, "over_the_hops": {"on_Nb_sites": {"substitution_energy_eV": {"count": 4, "mean": {"r²SCAN": 2.01, "PBEsol": 2.31, "RPBE": 1.91}, "r²SCAN's_range": [1.37, 3.06], "r²SCAN's_standard_error": 0.37, "methods'_agreement_beyond_0.05_eV": {"on_each_member's_sign": {"agree": 4, "disagree": 0}, "on_each_pair's_order": {"agree": 6, "disagree": 0}}}, "binding_to_the_vacancy_eV": {"count": 4, "mean": {"r²SCAN": -0.16, "PBEsol": -0.08, "RPBE": -0.13}, "r²SCAN's_range": [0.12], "r²SCAN's_standard_error": 0.1, "methods'_agreement_beyond_0.05_eV": {"on_each_member's_sign": {"agree": 3, "disagree": 0, "too_close_to_tell": 1}, "on_each_pair's_order": {"agree": 4, "disagree": 1, "too_close_to_tell": 1}}}, "barrier_eV": {"count": 4, "mean": {"r²SCAN": 0.83, "PBEsol": 0.84, "RPBE": 0.78}, "r²SCAN's_range": [0.5, 1.43], "r²SCAN's_standard_error": 0.21, "methods'_agreement_beyond_0.05_eV": {"on_each_member's_sign": {"agree": 4, "disagree": 0}, "on_each_pair's_order": {"agree": 5, "disagree": 0, "too_close_to_tell": 1}}}, "activation_over_the_host's_own_atom_eV": {"count": 4, "mean": {"r²SCAN": -0.42, "PBEsol": -0.61, "RPBE": -0.53}, "r²SCAN's_range": [-1.63, 0.44], "r²SCAN's_standard_error": 0.48, "methods'_agreement_beyond_0.05_eV": {"on_each_member's_sign": {"agree": 4, "disagree": 0}, "on_each_pair's_order": {"agree": 6, "disagree": 0}}}}}, "hops": [{"hop": 1, "cell": 1, "between_sites_of": "Nb", "doubts": ["Some of these results are doubtful; see the notes after them."], "barrier_eV": {"r²SCAN": 0.5, "PBEsol": 0.47, "RPBE": 0.5}, "end_over_start_eV": {"r²SCAN": 0.49, "PBEsol": 0.64, "RPBE": 0.46}, "substitution_energy_eV": {"r²SCAN": 3.06, "PBEsol": 3.34, "RPBE": 3.02}, "binding_to_the_vacancy_eV": {"r²SCAN": 0.12, "PBEsol": 0.29, "RPBE": 0.23}, "activation_over_the_host's_own_atom_eV": {"r²SCAN": -1.63, "PBEsol": -1.91, "RPBE": -1.81}, "barrier_of_the_host's_own_atom_eV": {"r²SCAN": 2.01, "PBEsol": 2.09, "RPBE": 2.08}, "vacancy's_formation_energy_with_no_guest_eV": {"r²SCAN": 2.14, "PBEsol": 2.45, "RPBE": 1.7}, "log10_of_the_hop's_rate_per_s": {"100 °C": {"r²SCAN": 6.2, "PBEsol": 6.5, "RPBE": 6.1, "spread": 0.4}, "400 °C": {"r²SCAN": 9.4, "PBEsol": 9.6, "RPBE": 9.4, "spread": 0.2}}, "in_r²SCAN": {"with_no_vacancy": {"distance_from_the_site_Å": 0.6, "neighbours": {"N": {"count": 4, "shortest_Å": 2.02, "mean_Å": 2.14}, "Nb": {"count": 10, "shortest_Å": 2.75, "mean_Å": 3.07}}, "charge_e": 0.24, "volume_Å³": 14.4, "moment_μB": 0.0}, "at_the_start": {"neighbours": {"N": {"count": 4, "shortest_Å": 1.96, "mean_Å": 2.2}, "Nb": {"count": 6, "shortest_Å": 2.76, "mean_Å": 2.9}}, "charge_e": 0.17, "volume_Å³": 16.4, "moment_μB": 0.0, "atoms_near": "N -0.71 -0.94 1.56; N 1.30 1.10 1.26; N -0.28 2.06 -1.10; N 0.99 -1.81 -1.19; Nb -2.57 -0.87 0.53; Nb -0.03 -2.70 0.59; Nb -0.36 1.07 2.54; Nb -2.03 1.96 0.10; N -0.62 -0.11 -2.82; Nb -1.15 -1.95 -1.99; Nb 1.17 3.02 0.33; N -3.06 0.56 -1.16; Nb 1.16 2.02 -2.70; N -2.56 1.26 2.15; N -0.49 3.04 1.85"}, "at_the_top": {"neighbours": {"N": {"count": 3, "shortest_Å": 2.05, "mean_Å": 2.18}, "Nb": {"count": 5, "shortest_Å": 2.52, "mean_Å": 2.94}}, "charge_e": 0.25, "volume_Å³": 17.2, "moment_μB": 0.0, "atoms_near": "N -0.41 1.03 1.73; N -0.87 -1.90 -0.56; N 1.12 0.50 -1.95; Nb 1.14 -2.24 0.24; Nb -0.43 -0.78 -2.52; N 2.65 -0.91 0.11; N 1.03 2.69 -0.50; Nb -0.49 2.09 -2.15; N -1.97 2.29 -0.56; Nb -0.54 2.97 0.87; N -2.44 -0.23 -2.16; N -2.40 -0.88 2.05; Nb -1.67 -2.62 1.23; N 2.70 1.29 1.69; Nb 2.63 -0.68 2.29"}, "moving_most_across_the_top": "the guest", "at_the_end": {"neighbours": {"N": {"count": 4, "shortest_Å": 2.02, "mean_Å": 2.06}, "Nb": {"count": 10, "shortest_Å": 2.65, "mean_Å": 3.14}}, "charge_e": 0.4, "volume_Å³": 14.8, "moment_μB": 0.0}, "jump_Å": 3.51, "neighbours_left_behind": 9, "other_atoms_that_moved_over_1_Å": [], "band": [[0.0, 0.0], [0.6, 0.24], [1.4, 0.22], [1.8, 0.54], [2.2, 0.37], [2.5, 0.2], [2.6, 0.23], [2.9, 0.44], [3.5, 0.37]], "band's_warnings": ["neb_end_point"], "other_bands'_tops_eV": ["0.54"], "moved_with_spin": false, "rise_in_the_cell's_pressure_from_start_to_top_GPa": -0.38, "estimated_change_at_a_relaxed_volume_eV": {"barrier": -0.01}}, "notes_on_the_results": {"doubts": ["The end lies under 0.05 eV below the top, on the band or in the single points, so the guest may fall straight back."]}}, {"hop": 2, "cell": 1, "between_sites_of": "Nb", "doubts": ["Some of these results are doubtful; see the notes after them."], "barrier_eV": {"r²SCAN": 0.85, "PBEsol": 0.96, "RPBE": 0.86}, "end_over_start_eV": {"r²SCAN": 0.8, "RPBE": 0.87}, "substitution_energy_eV": {"r²SCAN": 1.95, "PBEsol": 2.22, "RPBE": 1.8}, "binding_to_the_vacancy_eV": {"PBEsol": -0.28, "RPBE": -0.36}, "activation_over_the_host's_own_atom_eV": {"r²SCAN": 0.44, "PBEsol": 0.33, "RPBE": 0.31}, "barrier_of_the_host's_own_atom_eV": {"r²SCAN": 0.76, "PBEsol": 0.9, "RPBE": 0.91}, "vacancy's_formation_energy_with_no_guest_eV": {"r²SCAN": 1.62, "PBEsol": 2.1, "RPBE": 1.29}, "log10_of_the_hop's_rate_per_s": {"100 °C": {"r²SCAN": 1.5, "PBEsol": -0.1, "RPBE": 1.3, "spread": 1.6}, "400 °C": {"r²SCAN": 6.8, "PBEsol": 5.9, "RPBE": 6.7, "spread": 0.9}}, "in_r²SCAN": {"with_no_vacancy": {"distance_from_the_site_Å": 0.5, "neighbours": {"N": {"count": 3, "shortest_Å": 1.97, "mean_Å": 2.2}, "Nb": {"count": 10, "shortest_Å": 2.56, "mean_Å": 3.01}}, "charge_e": -0.15, "volume_Å³": 16.3, "moment_μB": 0.0}, "at_the_start": {"neighbours": {"N": {"count": 3, "shortest_Å": 1.99, "mean_Å": 2.06}, "Nb": {"count": 8, "shortest_Å": 2.75, "mean_Å": 3.03}}, "charge_e": 0.17, "volume_Å³": 16.2, "moment_μB": 0.0, "atoms_near": "N -1.57 -0.52 1.10; N -0.85 -0.39 -1.85; N 1.04 1.75 -0.55; Nb -0.91 1.01 2.39; N 2.65 -0.01 0.73; Nb 0.73 1.24 -2.49; N 2.01 -0.61 -2.00; Nb 1.51 -0.95 2.33; Nb 1.80 1.85 1.42; Nb -2.33 -1.71 -0.67; N -1.23 2.55 0.90; Nb 2.46 -1.88 -0.28; Nb 0.38 -2.07 -2.45; N 1.16 -2.73 1.34; Nb -1.12 -2.01 2.53; Nb 3.27 0.99 -1.08"}, "at_the_top": {"neighbours": {"N": {"count": 5, "shortest_Å": 2.06, "mean_Å": 2.22}, "Nb": {"count": 8, "shortest_Å": 2.63, "mean_Å": 3.01}}, "charge_e": 0.44, "volume_Å³": 14.1, "moment_μB": 0.0}, "moving_most_across_the_top": "the guest", "at_the_end": {"neighbours": {"N": {"count": 5, "shortest_Å": 2.05, "mean_Å": 2.2}, "Nb": {"count": 8, "shortest_Å": 2.56, "mean_Å": 3.01}}, "charge_e": 0.51, "volume_Å³": 13.7, "moment_μB": 0.0}, "jump_Å": 2.42, "neighbours_left_behind": 6, "other_atoms_that_moved_over_1_Å": [], "band": [[0.0, 0.0], [0.2, 0.11], [0.6, 0.29], [0.9, 0.24], [0.9, 0.25], [1.2, 0.51], [1.4, 0.6], [1.8, 0.85], [2.2], [2.4, 0.96]], "moved_with_spin": false, "rise_in_the_cell's_pressure_from_start_to_top_GPa": 0.73, "estimated_change_at_a_relaxed_volume_eV": {"barrier": 0.01}}, "notes_on_the_results": {"doubts": ["The end lies under 0.05 eV below the top, on the band or in the single points, so the guest may fall straight back."]}}, {"hop": 3, "cell": 2, "between_sites_of": "Nb", "doubts": ["Some of these results are doubtful; see the notes after them."], "barrier_eV": {"r²SCAN": 1.43, "PBEsol": 1.25, "RPBE": 1.26}, "end_over_start_eV": {"r²SCAN": 1.38, "PBEsol": 1.27, "RPBE": 1.24}, "substitution_energy_eV": {"r²SCAN": 1.66, "PBEsol": 1.92, "RPBE": 1.49}, "binding_to_the_vacancy_eV": {"r²SCAN": -0.24, "PBEsol": -0.33, "RPBE": -0.18}, "activation_over_the_host's_own_atom_eV": {"r²SCAN": -0.76, "PBEsol": -1.0, "RPBE": -0.83}, "barrier_of_the_host's_own_atom_eV": {"r²SCAN": 2.43, "PBEsol": 2.58, "RPBE": 2.27}, "vacancy's_formation_energy_with_no_guest_eV": {"r²SCAN": 0.37, "PBEsol": 0.47, "RPBE": -0.12}, "log10_of_the_hop's_rate_per_s": {"100 °C": {"r²SCAN": -6.4, "PBEsol": -4.0, "RPBE": -4.2, "spread": 2.4}, "400 °C": {"r²SCAN": 2.4, "PBEsol": 3.8, "RPBE": 3.7, "spread": 1.4}}, "in_r²SCAN": {"with_no_vacancy": {"distance_from_the_site_Å": 0.9, "neighbours": {"N": {"count": 3, "shortest_Å": 2.06, "mean_Å": 2.12}, "Nb": {"count": 6, "shortest_Å": 2.62, "mean_Å": 2.88}}, "charge_e": 0.03, "volume_Å³": 16.5, "moment_μB": 0.0}, "at_the_start": {"neighbours": {"N": {"count": 3, "shortest_Å": 2.06, "mean_Å": 2.2}, "Nb": {"count": 5, "shortest_Å": 2.56, "mean_Å": 2.81}}, "charge_e": 0.03, "volume_Å³": 17.9, "moment_μB": 0.0}, "at_the_top": {"neighbours": {"N": {"count": 3, "shortest_Å": 2.03, "mean_Å": 2.11}, "Nb": {"count": 7, "shortest_Å": 2.7, "mean_Å": 3.07}}, "charge_e": 0.22, "volume_Å³": 18.6, "moment_μB": 0.0}, "moving_most_across_the_top": "the guest", "at_the_end": {"neighbours": {"N": {"count": 3, "shortest_Å": 2.1, "mean_Å": 2.21}, "Nb": {"count": 6, "shortest_Å": 2.62, "mean_Å": 2.92}}, "charge_e": 0.1, "volume_Å³": 18.4, "moment_μB": 0.0}, "jump_Å": 1.78, "neighbours_left_behind": 4, "other_atoms_that_moved_over_1_Å": [], "band": [[0.0, 0.0], [0.2, 0.14], [0.4, 0.64], [0.7, 1.08], [0.9, 1.38], [1.3, 1.39], [1.4, 1.44], [1.5, 1.42], [1.8, 1.34]], "moved_with_spin": false, "rise_in_the_cell's_pressure_from_start_to_top_GPa": -0.07, "estimated_change_at_a_relaxed_volume_eV": {"barrier": 0.0}}, "notes_on_the_results": {"doubts": ["The end lies under 0.05 eV below the top, on the band or in the single points, so the guest may fall straight back."]}}, {"hop": 4, "cell": 3, "between_sites_of": "Nb", "barrier_eV": {"r²SCAN": 0.56, "PBEsol": 0.68, "RPBE": 0.5}, "end_over_start_eV": {"r²SCAN": -0.17, "PBEsol": -0.16, "RPBE": -0.2}, "binding_to_the_vacancy_eV": {"r²SCAN": -0.16, "PBEsol": -0.02, "RPBE": -0.22}, "activation_over_the_host's_own_atom_eV": {"r²SCAN": 0.26, "PBEsol": 0.13, "RPBE": 0.2}, "barrier_of_the_host's_own_atom_eV": {"r²SCAN": 0.47, "PBEsol": 0.57, "RPBE": 0.51}, "vacancy's_formation_energy_with_no_guest_eV": {"r²SCAN": 1.53, "PBEsol": 1.88, "RPBE": 1.11}, "log10_of_the_hop's_rate_per_s": {"100 °C": {"r²SCAN": 5.3, "PBEsol": 3.7, "RPBE": 6.1, "spread": 2.4}, "400 °C": {"r²SCAN": 8.9, "PBEsol": 8.0, "RPBE": 9.4, "spread": 1.4}}, "in_r²SCAN": {"with_no_vacancy": {"distance_from_the_site_Å": 0.8, "neighbours": {"N": {"count": 3, "shortest_Å": 2.06, "mean_Å": 2.13}, "Nb": {"count": 7, "shortest_Å": 2.57, "mean_Å": 2.85}}, "charge_e": -0.12, "volume_Å³": 17.2, "moment_μB": 0.0}, "at_the_start": {"neighbours": {"N": {"count": 3, "shortest_Å": 2.08, "mean_Å": 2.11}, "Nb": {"count": 6, "shortest_Å": 2.6, "mean_Å": 2.78}}, "charge_e": -0.09, "volume_Å³": 17.4, "moment_μB": 0.0, "atoms_near": "N 1.00 0.69 -1.68; N -1.20 -0.87 1.51; N 1.60 -0.55 1.29; Nb -0.05 -0.92 -2.43; Nb -1.99 -1.74 -0.29; Nb -2.31 0.89 1.19; Nb 0.49 -2.24 1.69; Nb -0.90 1.89 -1.96; N -0.34 2.09 1.98; N -1.80 2.35 -0.21; Nb 1.12 0.78 2.65; N 1.24 -2.58 -2.00; N -1.02 -3.37 0.40"}, "at_the_top": {"neighbours": {"N": {"count": 2, "shortest_Å": 2.09, "mean_Å": 2.11}, "Nb": {"count": 7, "shortest_Å": 2.43, "mean_Å": 3.07}}, "charge_e": -0.07, "volume_Å³": 19.3, "moment_μB": 0.0}, "moving_most_across_the_top": "the guest", "at_the_end": {"neighbours": {"N": {"count": 4, "shortest_Å": 2.15, "mean_Å": 2.29}, "Nb": {"count": 7, "shortest_Å": 2.62, "mean_Å": 3.05}}, "charge_e": -0.01, "volume_Å³": 17.7, "moment_μB": 0.0}, "jump_Å": 2.69, "neighbours_left_behind": 6, "other_atoms_that_moved_over_1_Å": [], "band": [[0.0, 0.0], [0.1, 0.13], [0.2, 0.31], [0.5, 0.64], [1.2, 0.34], [1.8, -0.27], [2.3, -0.47], [2.4, -0.4], [2.5, -0.23], [2.7, -0.17]], "band's_warnings": ["neb_end_point"], "other_bands'_tops_eV": ["0.71"], "moved_with_spin": false, "rise_in_the_cell's_pressure_from_start_to_top_GPa": 0.39, "estimated_change_at_a_relaxed_volume_eV": {"barrier": 0.0}}}], "run_times": ["r²SCAN relaxations and elastic bands in our DFT code, for a hop into a vacancy, 3 runs (111 atoms): 34 to 56 s each on one H200.", "searches for lower electronic states, and single points in r²SCAN, PBEsol and RPBE, in our DFT code, 11 runs (111 to 112 atoms): 28 to 94 s each on one H200.", "a search for paths on the learned potential PET-MAD-S 1.6, 4 runs (111 atoms): 722 to 1,016 s each on 4 vCPUs (AMD EPYC).", "r²SCAN relaxations and elastic bands in our DFT code, for a hop into a vacancy, 4 runs (111 atoms): 441 to 3,085 s each on 16 vCPUs (AMD EPYC, Intel Xeon).", "r²SCAN relaxations in our DFT code, of a guest on the host's site, 4 runs (112 atoms): 130 to 265 s each on 8 vCPUs (AMD EPYC).", "searches for lower electronic states, and single points in r²SCAN, PBEsol and RPBE, in our DFT code, 4 runs (112 atoms): 780 to 1,071 s each on 16 vCPUs (AMD EPYC, Intel Xeon).", "r²SCAN relaxations and elastic bands in our DFT code, for a hop into a vacancy (111 atoms): 35 s on one H100.", "r²SCAN relaxation of an element's crystal in our DFT code, 2 runs (1 atoms): 9 s each on 8 vCPUs (AMD EPYC).", "PBEsol relaxation of an element's crystal in our DFT code, 2 runs (1 atoms): 7 s each on 8 vCPUs (AMD EPYC).", "RPBE relaxation of an element's crystal in our DFT code, 2 runs (1 atoms): 6 to 9 s each on 8 vCPUs (AMD EPYC)."]}